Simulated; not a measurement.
{"material": "amorphous B₅₉N₃₀H₁₁ at 1.821 g/cm³", "nominal_atomic_percent": {"B": 59.0, "H": 11.0, "N": 30.0}, "how_its_cells_were_made": "Learned potentials (NEPs) cooled 6 melts of about 110 atoms (starting temperature 3400 to 3800 K) at 7.4 to 8.3 K/ps, at the stated density. Of several coolings of each, the amorphous one of lowest energy was annealed by the learned potential PET-MAD. The amorphous ones were 4 from NEP89. VASP, in r²SCAN+rVV10 without spin, then relaxed each glass's atoms at 0 K. Springs hindered gas molecules from forming while it was hot. The density is an input. So fast a quench leaves far more dangling bonds than a real film has, and the composition may really crystallise or unmix.", "cell": "Number 2 of 4. One cell's values scatter about the glass's.", "atoms_in_the_cell": {"B": 65, "H": 12, "N": 33}, "structure": {"method": "A learned potential's quench, last relaxed in r²SCAN+rVV10 by our DFT code.", "cubic_cell_side_angstrom": 10.238, "positions_angstrom": {"B": [[1.12, 3.49, 3.09], [0.13, 4.86, 1.09], [1.17, 3.31, 4.81], [4.71, 0.11, 5.95], [4.49, 7.55, 1.14], [3.89, 10.13, 8.2], [2.99, 8.19, 5.86], [4.63, 1.72, 10.11], [9.67, 2.64, 9.58], [1.74, 4.74, 8.17], [5.17, 9.15, 9.05], [8.93, 1.12, 1.54], [8.3, 9.75, 3.25], [5.91, 3.63, 9.32], [2.35, 2.43, 9.05], [6.3, 5.93, 8.41], [4.96, 2.86, 3.72], [1.56, 5.87, 0.66], [8.0, 6.99, 7.01], [5.46, 4.03, 6.96], [8.99, 8.75, 1.11], [9.3, 4.34, 3.34], [5.35, 3.4, 1.39], [6.37, 4.84, 3.06], [4.08, 6.91, 5.68], [5.5, 7.54, 6.64], [3.33, 9.42, 6.84], [9.62, 6.42, 0.71], [9.13, 7.92, 9.03], [9.11, 0.18, 9.5], [3.32, 9.69, 5.06], [7.9, 0.65, 5.39], [2.93, 2.82, 1.29], [5.0, 1.83, 5.92], [3.78, 8.22, 9.99], [5.7, 8.54, 1.49], [4.57, 1.96, 8.25], [4.07, 9.25, 1.24], [1.39, 4.33, 10.17], [5.47, 7.74, 4.89], [5.0, 9.09, 7.34], [8.97, 1.55, 7.45], [8.26, 6.37, 2.43], [6.47, 5.54, 0.65], [6.63, 6.55, 4.71], [4.07, 10.05, 9.94], [5.67, 7.82, 10.06], [10.22, 5.74, 6.38], [8.29, 6.25, 4.82], [9.14, 2.77, 5.3], [2.98, 3.07, 6.54], [3.77, 7.66, 7.26], [6.04, 9.16, 5.9], [5.92, 4.09, 5.37], [2.39, 5.66, 9.37], [0.38, 3.38, 7.27], [3.81, 8.09, 4.35], [9.89, 5.29, 8.95], [5.02, 9.41, 4.46], [8.51, 1.87, 3.17], [3.35, 1.14, 9.06], [8.18, 9.46, 7.34], [3.28, 2.88, 3.81], [3.09, 7.24, 8.82], [5.69, 9.84, 0.41]], "H": [[1.93, 6.61, 1.5], [5.4, 10.03, 3.53], [3.38, 9.79, 2.05], [8.24, 8.69, 3.77], [6.47, 0.49, 0.61], [2.53, 0.12, 4.48], [0.87, 5.92, 5.6], [6.51, 8.46, 2.35], [4.19, 6.49, 1.58], [3.52, 5.31, 9.69], [3.85, 5.76, 5.5], [3.28, 7.71, 3.36]], "N": [[0.16, 3.31, 5.8], [6.59, 6.68, 7.17], [8.81, 9.93, 1.92], [2.01, 3.3, 7.7], [0.3, 5.03, 7.66], [5.93, 4.52, 8.2], [8.97, 7.35, 1.57], [8.72, 0.32, 8.12], [4.42, 2.79, 7.01], [5.65, 2.66, 4.95], [10.05, 4.14, 9.95], [5.62, 3.68, 2.73], [2.1, 3.06, 0.08], [9.25, 9.03, 9.96], [5.63, 2.23, 9.15], [8.02, 0.73, 3.94], [9.75, 2.56, 8.14], [8.75, 3.1, 3.94], [9.28, 1.43, 0.12], [9.53, 6.56, 9.5], [8.54, 1.74, 6.1], [6.27, 5.12, 4.49], [6.99, 5.72, 2.04], [7.43, 9.72, 6.12], [2.6, 3.1, 5.16], [6.37, 6.49, 9.75], [0.08, 4.1, 2.34], [2.45, 3.1, 2.64], [4.31, 2.46, 1.04], [8.54, 8.12, 7.75], [8.88, 6.18, 6.16], [6.06, 4.16, 0.39], [8.91, 5.72, 3.62]]}}, "density": {"method": "It's an input.", "g_per_cm3": 1.82}, "pressure": {"method": "The static pressure at that density, in r²SCAN+rVV10 by our DFT code.", "known_error": "It was within 1.5 GPa of VASP's in 19 films. It depends on the quench, and isn't a prediction of a deposited film's stress.", "gpa": -1.0}, "thermal_conductivity": {"method": "Calculated by the harmonic theory of Allen and Feldman, in r²SCAN+rVV10 without spin, by our plane-wave PAW DFT code. That relaxed the cell's atoms again at its volume, to 0.003 eV/Å, and found its force constants by perturbation theory, at 500 eV and the k-point (¼, ¼, ¼). They were interpolated to 4×4×4 wavevectors, with the long-ranged forces of the Born charges. A mode's diffusivity sums its couplings to the others by the heat flux, and we gave that sum's delta function a Gaussian's standard deviation of 2.2 meV, which is four spacings of the lower half of the modes. The modes have Bose–Einstein statistics, and the structure is frozen at every temperature. Anharmonicity, the long free paths of sound waves, any electrons' heat and a film's interfaces are left out.", "known_error": "It failed its check, and can read far too low. For 17 films of silicon nitride, silicon and carbon at room temperature, it gave a median 0.7 of the measured value, and 0.4 to 1.0 for eight in ten. It told them apart no better than one constant does. Hydrogenated silicon came out at a third of the measured value, and a bulk diamond-like carbon at under a tenth. Three carbon films read 0.8 to 1.5 at room temperature, and 0.4 to 0.9 at 100 K.", "cautions": ["Some of these results are doubtful; see the notes after them."], "at_300_k_w_per_m_k": 1.11, "along_x_y_and_z_at_300_k_w_per_m_k": [0.594, 1.16, 1.59], "by_temperature_w_per_m_k": {"100 K": 0.344, "150 K": 0.561, "200 K": 0.77, "250 K": 0.956, "300 K": 1.11, "400 K": 1.35, "500 K": 1.52, "600 K": 1.63}, "notes_on_the_results": {"cautions": ["In this cell, halving or doubling the Gaussian changes the value at 100 K by 15%."]}}, "dielectric_response": {"method": "Perturbation theory in r²SCAN+rVV10 by our DFT code, on a shifted 2×2×2 mesh, with the ions' part from the harmonic modes at Γ. One soft mode can dominate that part in a cell.", "known_error": "These weren't checked against measurements, and defect levels in a quenched cell's gap can inflate them. In 16 cells the electronic constant was a median 7% above that of a method in VASP, and the static one 11%.", "electronic_dielectric_constant": 4.48, "static_dielectric_constant": 6.09, "mean_born_charges_e": {"B": 1.12, "H": -0.25, "N": -2.12}}, "notes_on_the_results": {"remarks": ["2 of the 6 melts ended with crystallites or stacked layers, and are left out."]}, "run_times": ["r²SCAN+rVV10 relaxation, perturbation theory with a field and Allen–Feldman sums in our DFT code (110 atoms): 626 s on 16 vCPUs (AMD EPYC)."]}